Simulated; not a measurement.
{"formula": "LaY2Pt", "space_group": "Pnma", "property": "Bader charges", "method": {"name": "r²SCAN, with Bader's analysis of the density", "program": "our DFT code", "known_error": "In our tests on over 100 crystals, our DFT code's and VASP's mean charges of an element differed by 0.01 e in the median, and by about 0.3 e at most, in perchlorates, where our DFT code's match a calculation with all the electrons."}, "notes": ["A Bader charge is not an oxidation state: in a salt it's usually smaller, and in an alloy it also counts how the atoms share the space.", "Our own script averages the atoms' charges, and gives any maximum of the density on a bond between two like atoms of a non-metal or metalloid to those atoms.", "Electrons between the atoms, as in an electride, count as an atom's unless the density has a maximum there.", "The values leave out spin–orbit coupling."], "caution": "The crystal's structure or ground state is in some doubt; see the notes after the results.", "values": {"mean_charges_e": {"La": 0.84, "Y": 0.96, "Pt": -2.75}, "mean_basin_volumes_Å3": {"La": 29.9, "Y": 25.1, "Pt": 38.8}}, "structure": {"cell": {"a": 7.187, "b": 10.037, "c": 6.588}, "sites": [["La", "4c", 0.0325, 0.25, 0.1373], ["Y", "8d", 0.1696, 0.0654, 0.6769], ["Pt", "4c", 0.3815, 0.25, 0.9296]], "relaxed_in": "r²SCAN", "starting_structure": "a calculated one from the Alexandria database"}, "ground_state": {"method": "r²SCAN", "program": "our DFT code", "energy_above_hull_meV_per_atom": 23, "magnetic_order": "ferromagnetic"}, "notes_on_the_results": {"notes": ["The remaining notes are on the crystal's structure and ground state.", "DFT often gives a metal weak moments that the real one lacks, so this one's may not be real."]}, "run_times": {"this_property": ["Our DFT code, r²SCAN single point with Bader charges (16 atoms, 200 k-points, spin-polarised): 94 s on 16 vCPUs (Intel Xeon)."]}}